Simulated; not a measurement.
{"material": "amorphous SiO₂/largely crystalline HfO₂ with an oxide layer of 50% Nd and 50% P", "family": "dipole layers between amorphous silica and largely crystalline hafnia", "design": {"dopant": "Nd", "codopant": "P", "share": 50}, "added_cations_1e14_per_cm2": {"Nd": 3.63, "P": 3.63}, "method": "Learned potentials made this structure. NEP89 quenched the two films, and PET-MAD relaxed them, and then, with every mass set to 25 u, melted the middle of the stack at 5000 K, held it at 3200 K for 4.5 ps, cooled it to 1400 K in 9 ps and then to 100 K, and relaxed it. r²SCAN in our DFT code at 500 eV (PAW, Γ point, dipole correction) then relaxed it for up to 12 steps, towards 0.12 eV/Å. Atoms tagged 0 stayed where the potentials put them, and those tagged 2 moved as one body. The undoped stacks' and crystalline oxides' values were calculated beforehand in our DFT code, with the same PAW files. A threshold shift is the vacuum step of a blank, which is the same stack with a layer of HfO₂, less this stack's. The learned potential is poor for open 4f shells, so it melted La in place of Nd, and only the DFT relaxation tells the two apart. There Nd is trivalent, with its 4f electrons held in the core, so their levels are left out of the gap. In trials with P alone, no chain of bonds joined the silica to the hafnia in 3 of 16 cells. The shift of such a cell is that of two separate faces with the oxide between them, and not of a bonded gate stack.", "check_against_measurements": "This method missed its check: for six elements, differences between mean shifts were 0.32 V off, where 0.25 was allowed and predicting no change gives 0.44. That supports a large change's direction, and not its size. The other quantities are unchecked. No measured shift was compared for Nd. No measured shift was compared for P.", "limits": "There is no silicon channel, gate metal or fixed charge, and the layer was put at the interface by hand. The potentials have no explicit long-range electrostatics. PET-MAD's energies favour large dipoles more than r²SCAN's do, so it probably exaggerates differences between layers. The slab's free faces can set its gap. The melt's height is fixed by an assumed volume for each oxide, which the added thickness mostly repeats.", "note": "This is one small glass. Its step scatters from glass to glass by 0.6 to 1.2 V, depending on the layer, so only the mean of many is a prediction. A state's shares are as our DFT code divides it among the atoms, and another division would give other shares.", "caution": "Some of these results are doubtful; see the notes after them.", "zero_of_the_shifts": "The blank only adds HfO₂ to HfO₂, which should shift nothing, yet its vacuum step lies 0.26 ± 0.05 V from that of the stack with no layer, for an unknown cause. So the zero of these shifts is unsure by about that much, and those from the blank were mostly more negative than the measured ones.", "threshold_shift_of_all_cells_V": {"mean": -0.519, "standard_error": 0.081, "cells": 128, "mean_from_the_stack_with_no_layer": -0.254}, "r2SCAN": {"vacuum_step_hafnia_less_silica_eV": -1.39, "slab_gap_eV": 3.687, "highest_filled_state_shares": {"O": 0.94, "Si": 0.0, "Hf": 0.05, "Nd": 0.01, "P": 0.0}, "lowest_empty_state_shares": {"O": 0.39, "Si": 0.0, "Hf": 0.61, "Nd": 0.0, "P": 0.0}, "threshold_shift_V": 0.383, "largest_force_left_eV_per_angstrom": 0.105, "dopants": {"Nd": {"effective_coordination_number": 5.0, "oxygen_bond_angstrom": 2.362, "share_of_its_oxygens_on_Si": 0.35, "share_of_its_oxygens_on_Hf": 0.41}, "P": {"effective_coordination_number": 3.93, "oxygen_bond_angstrom": 1.544, "share_of_its_oxygens_on_Si": 0.25, "share_of_its_oxygens_on_Hf": 0.44}}, "Si_O_Si_bridges": 43, "oxygens_on_one_Si": 10, "O_O_bonds": 0}, "structure_from_the_learned_potentials": {"cell_angstrom": [10.5, 10.5, 30.0], "elements": "O Si O Si O O O O O O Si O Si O O O O Si O Si O O O Si O O Si O O O O Si Si Si O O Si O Si O O O O O O O Si Si Si O Si O Si Si O Si O O O O Si O Si Si O O O O O O Si O O Hf O O Hf Hf Hf Hf O Hf O O Hf O Hf Hf Hf Hf O Hf O O O Hf O O Hf Hf O O O O O O O O O O O Hf Hf O O O O O Hf O Hf Hf O Hf Hf O O O Hf O O O O O O O Hf O O O O O O O O Nd O O Nd O O O O O O P O O O O P O P Nd Nd O O P", "tags": "011100111010010010100100011001100000111000110001110100000111101111111011211212222112122221111221122112222122121211212221211211122221121111121211111111111111111111111111", "positions_angstrom": [[3.092, 1.121, 7.653], [0.538, 8.824, 11.552], [5.44, 5.77, 9.71], [6.641, 8.306, 11.11], [2.183, 6.984, 5.862], [3.866, 6.94, 7.903], [10.473, 10.304, 11.081], [10.496, 7.722, 10.454], [2.722, 0.962, 12.116], [9.058, 6.115, 8.571], [3.042, 10.257, 11.053], [5.565, 9.463, 7.495], [1.804, 0.98, 8.619], [0.477, 5.122, 10.113], [3.583, 2.873, 5.839], [0.832, 9.074, 6.5], [9.092, 2.01, 10.423], [8.568, 6.41, 7.061], [2.399, 10.292, 9.567], [7.041, 9.083, 8.056], [3.903, 4.361, 8.136], [4.083, 6.109, 13.378], [1.005, 6.893, 8.174], [4.42, 4.039, 6.622], [9.868, 6.897, 6.171], [7.349, 6.826, 11.155], [0.336, 8.405, 14.645], [9.535, 0.22, 5.492], [8.294, 2.97, 8.122], [6.047, 1.534, 12.662], [4.661, 10.406, 10.913], [8.001, 0.454, 6.025], [0.483, 0.132, 6.227], [3.167, 1.306, 6.048], [6.786, 10.088, 5.287], [8.024, 4.979, 6.438], [5.612, 5.367, 13.635], [6.055, 4.834, 12.195], [6.097, 0.62, 11.361], [7.524, 7.674, 7.303], [7.779, 2.079, 5.846], [0.487, 0.898, 7.674], [6.787, 8.738, 9.578], [7.478, 4.146, 10.248], [7.997, 10.326, 7.554], [5.934, 3.531, 6.829], [3.774, 6.914, 6.258], [7.828, 2.652, 9.686], [2.019, 2.39, 12.462], [2.198, 8.965, 11.661], [7.532, 3.424, 6.77], [5.817, 4.356, 14.79], [3.947, 5.738, 9.009], [5.308, 9.598, 5.898], [4.627, 8.132, 5.546], [0.841, 7.464, 6.65], [4.285, 0.281, 5.48], [6.997, 9.741, 11.792], [10.471, 8.428, 13.036], [1.314, 5.575, 12.549], [0.003, 1.427, 10.858], [4.343, 5.45, 5.794], [10.472, 6.474, 9.368], [6.598, 5.39, 10.767], [6.654, 1.532, 10.066], [2.483, 3.574, 11.439], [1.145, 1.919, 9.78], [2.914, 5.836, 10.236], [0.412, 2.164, 12.245], [1.712, 0.873, 5.416], [1.784, 5.031, 11.124], [0.451, 9.969, 15.104], [3.787, 3.212, 22.706], [6.544, 8.636, 19.368], [7.995, 3.437, 19.052], [8.988, 8.458, 24.661], [1.587, 8.678, 18.973], [10.285, 3.207, 24.289], [2.373, 8.46, 23.188], [5.037, 3.208, 24.29], [6.508, 10.208, 22.898], [7.231, 1.455, 19.089], [6.956, 6.649, 19.269], [9.037, 6.707, 22.703], [9.331, 9.952, 20.551], [8.988, 1.46, 24.66], [10.284, 6.707, 24.288], [10.286, 10.207, 24.29], [7.622, 1.458, 23.185], [9.589, 0.853, 16.198], [2.487, 8.524, 20.991], [3.822, 3.368, 20.609], [7.756, 4.962, 21.075], [9.037, 10.206, 22.703], [3.739, 8.461, 24.664], [6.444, 4.681, 19.36], [5.77, 0.061, 19.91], [3.738, 4.964, 24.665], [2.372, 4.961, 23.189], [3.603, 6.675, 20.609], [9.643, 7.794, 15.702], [0.929, 4.958, 24.711], [3.738, 1.461, 24.663], [8.988, 4.959, 24.661], [1.26, 6.71, 22.9], [3.064, 7.184, 18.783], [9.038, 3.208, 22.702], [6.181, 8.457, 24.709], [10.366, 8.147, 20.207], [6.51, 3.207, 22.9], [4.017, 2.488, 16.422], [5.036, 10.207, 24.29], [1.559, 1.48, 18.857], [7.888, 8.442, 21.045], [6.18, 1.457, 24.711], [2.54, 9.259, 16.911], [1.259, 3.208, 22.901], [1.259, 10.21, 22.901], [7.623, 4.958, 23.185], [1.054, 1.483, 16.925], [2.372, 1.459, 23.189], [8.959, 6.646, 20.244], [8.071, 9.928, 19.042], [7.622, 8.458, 23.186], [4.003, 10.131, 20.65], [2.542, 4.945, 21.079], [8.28, 1.388, 20.92], [3.787, 10.209, 22.705], [5.036, 6.707, 24.289], [6.508, 6.707, 22.898], [3.788, 6.711, 22.705], [10.206, 5.171, 20.237], [6.139, 6.978, 13.905], [0.93, 8.458, 24.713], [2.888, 10.359, 19.048], [2.951, 1.523, 20.984], [9.339, 3.449, 20.594], [4.951, 5.167, 20.577], [0.436, 2.456, 20.076], [0.93, 1.457, 24.713], [3.023, 3.198, 18.609], [6.18, 4.957, 24.711], [4.985, 8.247, 20.572], [5.962, 8.942, 17.351], [2.247, 2.699, 14.022], [6.605, 2.151, 14.73], [5.623, 2.778, 19.891], [8.852, 1.455, 17.85], [3.362, 7.351, 16.407], [0.377, 10.377, 19.278], [2.886, 4.764, 16.547], [0.829, 7.403, 17.54], [5.051, 4.456, 17.757], [9.004, 6.885, 18.044], [4.05, 8.558, 14.082], [4.78, 7.552, 13.286], [7.728, 10.199, 15.915], [6.206, 0.993, 17.379], [8.873, 2.146, 14.999], [5.284, 10.468, 15.401], [10.027, 6.839, 16.924], [5.125, 7.924, 11.815], [6.304, 10.208, 16.512], [2.752, 0.525, 15.454], [1.222, 4.818, 14.637], [10.236, 5.457, 16.343], [1.546, 7.339, 14.879], [3.772, 3.724, 17.263]]}, "structure_after_r2SCAN": {"cell_angstrom": [10.5, 10.5, 30.0], "elements": "O Si O Si O O O O O O Si O Si O O O O Si O Si O O O Si O O Si O O O O Si Si Si O O Si O Si O O O O O O O Si Si Si O Si O Si Si O Si O O O O Si O Si Si O O O O O O Si O O Hf O O Hf Hf Hf Hf O Hf O O Hf O Hf Hf Hf Hf O Hf O O O Hf O O Hf Hf O O O O O O O O O O O Hf Hf O O O O O Hf O Hf Hf O Hf Hf O O O Hf O O O O O O O Hf O O O O O O O O Nd O O Nd O O O O O O P O O O O P O P Nd Nd O O P", "tags": "011100111010010010100100011001100000111000110001110100000111101111111011211212222112122221111221122112222122121211212221211211122221121111121211111111111111111111111111", "positions_angstrom": [[3.092, 1.121, 7.653], [0.555, 8.908, 11.493], [5.443, 5.793, 9.686], [6.696, 8.34, 11.093], [2.183, 6.984, 5.862], [3.866, 6.94, 7.903], [10.477, 10.354, 10.954], [10.51, 7.774, 10.428], [2.784, 1.068, 12.139], [9.058, 6.115, 8.571], [3.078, 10.337, 11.08], [5.565, 9.463, 7.495], [1.804, 0.98, 8.619], [0.46, 5.163, 10.122], [3.583, 2.873, 5.839], [0.832, 9.074, 6.5], [9.086, 2.072, 10.438], [8.568, 6.41, 7.061], [2.437, 10.344, 9.59], [7.041, 9.083, 8.056], [3.903, 4.361, 8.136], [4.269, 6.334, 13.588], [1.005, 6.893, 8.174], [4.42, 4.039, 6.622], [9.868, 6.897, 6.171], [7.393, 6.854, 11.098], [0.538, 8.778, 14.513], [9.535, 0.22, 5.492], [8.294, 2.97, 8.122], [6.202, 1.682, 12.52], [4.694, 10.465, 10.947], [8.001, 0.454, 6.025], [0.483, 0.132, 6.227], [3.167, 1.306, 6.048], [6.786, 10.088, 5.287], [8.024, 4.979, 6.438], [5.83, 5.58, 13.66], [6.034, 4.963, 12.195], [6.157, 0.661, 11.311], [7.524, 7.674, 7.303], [7.779, 2.079, 5.846], [0.487, 0.898, 7.674], [6.797, 8.773, 9.57], [7.436, 4.144, 10.254], [7.997, 10.326, 7.554], [5.934, 3.531, 6.829], [3.774, 6.914, 6.258], [7.818, 2.664, 9.671], [2.014, 2.488, 12.401], [2.21, 9.058, 11.67], [7.532, 3.424, 6.77], [6.236, 4.6, 14.784], [3.947, 5.738, 9.009], [5.308, 9.598, 5.898], [4.627, 8.132, 5.546], [0.841, 7.464, 6.65], [4.285, 0.281, 5.48], [7.043, 9.78, 11.771], [10.46, 8.619, 12.981], [1.412, 5.749, 12.49], [0.008, 1.476, 10.805], [4.343, 5.45, 5.794], [10.463, 6.506, 9.366], [6.601, 5.43, 10.742], [6.676, 1.502, 9.956], [2.46, 3.643, 11.354], [1.152, 1.972, 9.734], [2.912, 5.903, 10.207], [0.435, 2.174, 12.199], [1.712, 0.873, 5.416], [1.79, 5.111, 11.09], [0.709, 10.372, 14.839], [4.187, 3.914, 22.408], [6.9, 9.316, 19.132], [8.377, 4.11, 18.736], [9.388, 9.16, 24.362], [1.942, 9.297, 18.666], [10.684, 3.909, 23.99], [2.773, 9.162, 22.889], [5.436, 3.91, 23.992], [6.908, 10.91, 22.6], [7.574, 2.132, 18.779], [7.248, 7.349, 19.003], [9.437, 7.409, 22.404], [9.699, 10.634, 20.241], [9.387, 2.162, 24.362], [10.684, 7.409, 23.99], [10.686, 10.908, 23.991], [8.022, 2.16, 22.886], [9.934, 1.376, 15.903], [2.858, 9.219, 20.688], [4.204, 4.062, 20.315], [8.1, 5.626, 20.767], [9.436, 10.908, 22.405], [4.139, 9.162, 24.365], [6.83, 5.366, 19.006], [6.127, 0.756, 19.636], [4.138, 5.666, 24.366], [2.772, 5.663, 22.89], [4.037, 7.365, 20.324], [9.944, 8.234, 15.687], [1.329, 5.66, 24.412], [4.138, 2.163, 24.365], [9.388, 5.661, 24.363], [1.659, 7.412, 22.601], [3.508, 7.872, 18.508], [9.438, 3.91, 22.404], [6.581, 9.159, 24.41], [10.705, 8.815, 19.898], [6.91, 3.909, 22.601], [4.225, 3.009, 16.2], [5.436, 10.909, 23.991], [1.915, 2.116, 18.565], [8.268, 9.131, 20.77], [6.58, 2.159, 24.413], [2.63, 9.754, 16.714], [1.659, 3.91, 22.603], [1.659, 10.912, 22.602], [8.023, 5.66, 22.887], [1.366, 2.043, 16.639], [2.771, 2.161, 22.89], [9.342, 7.295, 20.046], [8.433, 10.596, 18.748], [8.022, 9.16, 22.887], [4.35, 10.829, 20.339], [2.951, 5.648, 20.791], [8.635, 2.069, 20.614], [4.187, 10.911, 22.406], [5.435, 7.409, 23.99], [6.908, 7.409, 22.6], [4.188, 7.412, 22.406], [10.606, 5.834, 20.151], [6.39, 7.192, 13.785], [1.33, 9.16, 24.414], [3.268, 11.041, 18.71], [3.314, 2.208, 20.691], [9.702, 4.114, 20.296], [5.34, 5.843, 20.239], [0.767, 3.094, 19.76], [1.33, 2.159, 24.414], [3.343, 3.849, 18.356], [6.58, 5.658, 24.412], [5.364, 8.963, 20.36], [6.266, 9.564, 17.128], [2.265, 2.918, 13.928], [7.024, 2.476, 14.415], [6.002, 3.476, 19.594], [9.141, 2.083, 17.485], [3.48, 7.784, 16.193], [0.747, 11.016, 18.981], [3.202, 5.313, 16.26], [1.228, 7.705, 17.413], [5.368, 5.038, 17.445], [9.388, 7.233, 17.934], [4.369, 8.84, 14.074], [4.979, 7.747, 13.292], [7.934, 10.834, 15.587], [6.49, 1.624, 17.1], [9.275, 2.626, 14.648], [5.47, 11.039, 15.203], [10.398, 7.204, 16.807], [5.166, 7.976, 11.769], [6.54, 10.817, 16.274], [3.036, 1.017, 15.286], [1.487, 5.103, 14.576], [10.525, 5.834, 16.176], [1.752, 7.705, 14.687], [4.096, 4.283, 16.998]]}, "notes_on_the_results": {"known_limit": "Where our DFT code holds a lanthanide's 4f shell in the core, it uses pslibrary's PAW files with an added f projector. That projector was set by agreement with VASP, so a repeat in VASP isn't wholly independent. "}, "run_times": ["melt and quench of 2 cells with the learned potential PET-MAD, 64 runs (168 atoms): 2,090 to 5,038 s each on 4 vCPUs (AMD EPYC, Intel Xeon).", "r²SCAN relaxation in our DFT code, 128 runs (168 atoms): 156 to 801 s each on 16 vCPUs (AMD EPYC, Intel Xeon).", "HSE06 single point in our DFT code, 4 runs (168 atoms): 459 to 855 s each on 16 vCPUs (AMD EPYC, Intel Xeon)."]}